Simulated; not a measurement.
{"material": "monolayer PdS₂ on Ag(110)", "family": "contacts to monolayer semiconductors", "design": {"channel": "PdS2", "contact": "Ag", "face": "(110)"}, "system": "monolayer PdS₂ on Ag(110)", "channel": "PdS₂", "contact": "Ag", "contact_structure": "fcc", "contact_face": "(110)", "method": "One unstrained sheet on a slab of the contact, relaxed in r²SCAN+rVV10 by our DFT code, with 0.1 eV of Gaussian smearing, from a structure that the learned potential PET-MAD had chosen and relaxed. The free sheet's HSE06 band edges, with spin–orbit shifts from r²SCAN in VASP, are placed by the electrostatic potential at the sheet's innermost atoms. The values are the cells' weighted mean.", "check_against_measurements": {"summary": "Against published spectra of 18 monolayers on clean conductors (such as those of Bruix et al.), hole barriers were 0.20 eV off (root mean square, and 0.64 at worst), and the change from one channel to another 0.13 eV off, while three monolayer transistors' electron barriers (Xing et al. and Liu et al.) were 0.16 to 0.63 eV under the calculated ones. The change from one contact to another is much less sure: in those spectra it was 0.23 eV off, no better than predicting no change (0.20), and in devices, mostly of thicker flakes that were calculated as one sheet, it was 0.34 eV off against 0.42, a gain that rests on one laboratory's series, with only 5 of 14 large calculated changes measured at half their size or more. One more measured contact gave no result, as its relaxation didn't settle. A later comparison, with one spectrum each of MoSSe, WSSe, PtTe₂, phosphorene, arsenene and PbI₂ (such as that of Sakano et al.), was worse: their hole barriers were 0.38 eV off (0.73 for phosphorene), and a change of channel 0.41 eV, against 0.73 for predicting none. Beyond those, only the dichalcogenides of Mo and W, PtSe₂, InSe and GaSe were compared. The other properties, the metallic compounds and most of the other contacts weren't.", "properties": {"electron barrier": {"bar": "missed, with an error of 0.23 eV in a change of contact in spectra, against 0.20 for predicting no change, though it met the bar in devices and, over all the spectra, for a change of channel", "least_change_taken_as_resolved": "0.45 eV"}, "hole barrier": {"bar": "missed, with an error of 0.23 eV in a change of contact in spectra, against 0.20 for predicting no change, though it met the bar in devices and, over all the spectra, for a change of channel", "least_change_taken_as_resolved": "0.45 eV"}}, "failed": {"a barrier's change between two contacts, against spectra": "an error in a change of 0.23 eV, against a bar of 0.40 and 0.20 for predicting no change, though it beat that against devices"}}, "limits": "This is an ideal, clean and static contact to an undoped sheet, unlike a metal that is evaporated straight onto one. The free sheet's edges are moved rigidly, which leaves out the contact's screening of the gap and the mixing of their states. Barriers read from transistors can be far lower. Only pure Fe, Co and Ni have spin, and no charge density wave is looked for, though a contact's free top layer can relax into one. The sheet can shift one thin slab's work function by up to about 0.3 eV.", "caution": "Some of these results are doubtful; see the notes after them.", "definitions": "The electron barrier is the sheet's conduction edge less the Fermi level, and the hole barrier the Fermi level less its valence edge. The spacing is between the two facing planes of atoms. The work of separation parts the two without letting either relax.", "free_sheet": {"structure": "pentagonal", "lattice_A": [5.407, 5.526], "ionisation_energy_eV": 6.224, "electron_affinity_eV": 3.987}, "values": {"electron_barrier_eV": 0.458, "hole_barrier_eV": 1.779, "work_function_of_slab_underside_eV": 4.229, "vacuum_level_change_on_adding_sheet_eV": 0.198, "rigid_work_of_separation_J_per_m2": 0.827, "spacing_between_outer_planes_A": 2.315}, "cells": [{"contact_thickness": "6 planes", "contact_strains": [-0.0052, -0.0414], "area_A2": 89.64, "weight": 0.5, "values": {"electron_barrier_eV": 0.45, "hole_barrier_eV": 1.787, "work_function_of_slab_underside_eV": 4.207, "vacuum_level_change_on_adding_sheet_eV": 0.208, "rigid_work_of_separation_J_per_m2": 0.807, "spacing_between_outer_planes_A": 2.317}, "largest_force_eV_per_A": 0.015, "structure_from_learned_potential": {"cell_A": [[0.0, 5.526, 0.0], [-16.221, 0.0, 0.0], [0.0, 0.0, 24.992]], "symbols": ["S", "S", "Pd", "Pd", "S", "S", "S", "S", "Pd", "Pd", "S", "S", "S", "S", "Pd", "Pd", "S", "S", "Ag", "Ag", "Ag", "Ag", "Ag", "Ag", "Ag", "Ag", "Ag", "Ag", "Ag", "Ag", "Ag", "Ag", "Ag", "Ag", "Ag", "Ag", "Ag", "Ag", "Ag", "Ag", "Ag", "Ag", "Ag", "Ag", "Ag", "Ag", "Ag", "Ag", "Ag", "Ag", "Ag", "Ag", "Ag", "Ag", "Ag", "Ag", "Ag", "Ag", "Ag", "Ag", "Ag", "Ag", "Ag", "Ag", "Ag", "Ag"], "positions_A": [[-11.629, -0.802, 17.973], [-10.063, 1.975, 17.987], [-9.475, -0.165, 17.375], [-6.716, 2.598, 17.385], [-8.866, 3.216, 16.792], [-7.32, 0.454, 16.792], [-6.127, -0.787, 17.992], [-4.559, 1.965, 17.981], [-4.011, -0.171, 17.232], [-1.304, 2.573, 17.276], [-3.452, 3.184, 16.686], [-1.832, 0.414, 16.614], [-0.795, -0.798, 17.984], [0.822, 1.966, 17.983], [1.331, -0.19, 17.278], [4.04, 2.589, 17.233], [1.862, 3.178, 16.616], [3.477, 0.42, 16.689], [-12.148, 2.758, 14.339], [-8.115, 2.744, 14.35], [-4.084, 2.756, 14.295], [0.017, 2.78, 14.452], [-12.14, -0.016, 14.292], [-8.114, -0.018, 14.35], [-4.077, 0.004, 14.339], [-0.014, 0.017, 14.454], [-14.225, 4.151, 12.932], [-10.128, 4.14, 12.911], [-6.098, 4.139, 12.921], [-1.993, 4.147, 12.937], [-14.227, 1.38, 12.935], [-10.124, 1.372, 12.919], [-6.095, 1.381, 12.912], [-1.996, 1.391, 12.936], [0.0, 0.0, 11.428], [-12.166, 0.0, 11.428], [-8.11, 0.0, 11.428], [-4.055, 0.0, 11.428], [0.0, 2.763, 11.428], [-12.166, 2.763, 11.428], [-8.11, 2.763, 11.428], [-4.055, 2.763, 11.428], [-2.028, 1.382, 9.927], [-14.193, 1.382, 9.927], [-10.138, 1.382, 9.927], [-6.083, 1.382, 9.927], [-2.028, 4.145, 9.927], [-14.193, 4.145, 9.927], [-10.138, 4.145, 9.927], [-6.083, 4.145, 9.927], [-4.055, 2.763, 8.396], [0.0, 2.763, 8.396], [-12.166, 2.763, 8.396], [-8.11, 2.763, 8.396], [-4.055, 5.526, 8.396], [0.0, 5.526, 8.396], [-12.166, 5.526, 8.396], [-8.11, 5.526, 8.396], [-6.083, 4.145, 7.0], [-2.028, 4.145, 7.0], [-14.193, 4.145, 7.0], [-10.138, 4.145, 7.0], [-6.083, 1.382, 7.0], [-2.028, 1.382, 7.0], [-14.193, 1.382, 7.0], [-10.138, 1.382, 7.0]]}, "structure_after_dft": {"cell_A": [[0.0, 5.526, 0.0], [-16.221, 0.0, 0.0], [0.0, 0.0, 24.992]], "symbols": ["S", "S", "Pd", "Pd", "S", "S", "S", "S", "Pd", "Pd", "S", "S", "S", "S", "Pd", "Pd", "S", "S", "Ag", "Ag", "Ag", "Ag", "Ag", "Ag", "Ag", "Ag", "Ag", "Ag", "Ag", "Ag", "Ag", "Ag", "Ag", "Ag", "Ag", "Ag", "Ag", "Ag", "Ag", "Ag", "Ag", "Ag", "Ag", "Ag", "Ag", "Ag", "Ag", "Ag", "Ag", "Ag", "Ag", "Ag", "Ag", "Ag", "Ag", "Ag", "Ag", "Ag", "Ag", "Ag", "Ag", "Ag", "Ag", "Ag", "Ag", "Ag"], "positions_A": [[-11.625, -0.781, 17.987], [-10.036, 1.988, 18.014], [-9.463, -0.15, 17.351], [-6.701, 2.612, 17.352], [-8.868, 3.212, 16.771], [-7.294, 0.449, 16.767], [-6.128, -0.775, 18.013], [-4.538, 1.981, 17.984], [-4.017, -0.154, 17.214], [-1.295, 2.586, 17.174], [-3.471, 3.192, 16.658], [-1.825, 0.41, 16.521], [-0.788, -0.788, 17.907], [0.842, 1.976, 17.908], [1.349, -0.176, 17.178], [4.073, 2.61, 17.219], [1.881, 3.174, 16.523], [3.525, 0.431, 16.665], [-12.134, 2.768, 14.317], [-8.095, 2.754, 14.326], [-4.107, 2.755, 14.269], [-0.008, 2.785, 14.422], [-12.115, -0.009, 14.266], [-8.127, -0.008, 14.329], [-4.086, 0.005, 14.318], [0.014, 0.022, 14.423], [-14.213, 4.153, 12.923], [-10.121, 4.14, 12.898], [-6.104, 4.145, 12.903], [-2.003, 4.151, 12.927], [-14.217, 1.388, 12.926], [-10.117, 1.382, 12.902], [-6.099, 1.377, 12.899], [-2.008, 1.39, 12.923], [0.0, 0.0, 11.421], [-12.166, 0.0, 11.421], [-8.11, 0.0, 11.421], [-4.055, 0.0, 11.421], [0.0, 2.763, 11.421], [-12.166, 2.763, 11.421], [-8.11, 2.763, 11.421], [-4.055, 2.763, 11.421], [-2.028, 1.382, 9.955], [-14.193, 1.382, 9.955], [-10.138, 1.382, 9.955], [-6.083, 1.382, 9.955], [-2.028, 4.145, 9.955], [-14.193, 4.145, 9.955], [-10.138, 4.145, 9.955], [-6.083, 4.145, 9.955], [-4.055, 2.763, 8.433], [0.0, 2.763, 8.433], [-12.166, 2.763, 8.433], [-8.11, 2.763, 8.433], [-4.055, 5.526, 8.433], [0.0, 5.526, 8.433], [-12.166, 5.526, 8.433], [-8.11, 5.526, 8.433], [-6.083, 4.145, 7.054], [-2.028, 4.145, 7.054], [-14.193, 4.145, 7.054], [-10.138, 4.145, 7.054], [-6.083, 1.382, 7.054], [-2.028, 1.382, 7.054], [-14.193, 1.382, 7.054], [-10.138, 1.382, 7.054]]}}, {"contact_thickness": "7 planes", "contact_strains": [-0.0052, -0.0414], "area_A2": 89.64, "weight": 0.5, "values": {"electron_barrier_eV": 0.467, "hole_barrier_eV": 1.77, "work_function_of_slab_underside_eV": 4.251, "vacuum_level_change_on_adding_sheet_eV": 0.187, "rigid_work_of_separation_J_per_m2": 0.848, "spacing_between_outer_planes_A": 2.312}, "largest_force_eV_per_A": 0.015, "structure_from_learned_potential": {"cell_A": [[0.0, 5.526, 0.0], [-16.221, 0.0, 0.0], [0.0, 0.0, 26.482]], "symbols": ["S", "S", "Pd", "Pd", "S", "S", "S", "S", "Pd", "Pd", "S", "S", "S", "S", "Pd", "Pd", "S", "S", "Ag", "Ag", "Ag", "Ag", "Ag", "Ag", "Ag", "Ag", "Ag", "Ag", "Ag", "Ag", "Ag", "Ag", "Ag", "Ag", "Ag", "Ag", "Ag", "Ag", "Ag", "Ag", "Ag", "Ag", "Ag", "Ag", "Ag", "Ag", "Ag", "Ag", "Ag", "Ag", "Ag", "Ag", "Ag", "Ag", "Ag", "Ag", "Ag", "Ag", "Ag", "Ag", "Ag", "Ag", "Ag", "Ag", "Ag", "Ag", "Ag", "Ag", "Ag", "Ag", "Ag", "Ag", "Ag", "Ag"], "positions_A": [[-11.633, 4.722, 19.466], [-10.068, 7.498, 19.478], [-9.479, 5.358, 18.869], [-6.719, 8.12, 18.877], [-8.869, 8.74, 18.286], [-7.324, 5.976, 18.284], [-6.13, 4.734, 19.482], [-4.561, 7.487, 19.47], [-4.015, 5.351, 18.72], [-1.308, 8.095, 18.757], [-3.456, 8.707, 18.173], [-1.838, 5.937, 18.096], [-0.799, 4.724, 19.463], [0.818, 7.489, 19.465], [1.328, 5.333, 18.76], [4.036, 8.113, 18.722], [1.86, 8.7, 18.099], [3.476, 5.944, 18.178], [-12.147, 2.767, 15.833], [-8.116, 2.747, 15.841], [-4.089, 2.757, 15.784], [0.014, 2.777, 15.936], [-12.135, -0.008, 15.783], [-8.112, -0.015, 15.841], [-4.078, 0.006, 15.832], [-0.013, 0.013, 15.936], [-14.221, 4.152, 14.422], [-10.128, 4.142, 14.401], [-6.099, 4.139, 14.409], [-1.997, 4.144, 14.423], [-14.224, 1.381, 14.424], [-10.124, 1.375, 14.409], [-6.095, 1.38, 14.402], [-2.001, 1.389, 14.423], [0.0, 0.0, 12.924], [-12.166, 0.0, 12.924], [-8.11, 0.0, 12.924], [-4.055, 0.0, 12.924], [0.0, 2.763, 12.924], [-12.166, 2.763, 12.924], [-8.11, 2.763, 12.924], [-4.055, 2.763, 12.924], [-2.028, 1.382, 11.41], [-14.193, 1.382, 11.41], [-10.138, 1.382, 11.41], [-6.083, 1.382, 11.41], [-2.028, 4.145, 11.41], [-14.193, 4.145, 11.41], [-10.138, 4.145, 11.41], [-6.083, 4.145, 11.41], [-4.055, 2.763, 9.933], [0.0, 2.763, 9.933], [-12.166, 2.763, 9.933], [-8.11, 2.763, 9.933], [-4.055, 5.526, 9.933], [0.0, 5.526, 9.933], [-12.166, 5.526, 9.933], [-8.11, 5.526, 9.933], [-6.083, 4.145, 8.389], [-2.028, 4.145, 8.389], [-14.193, 4.145, 8.389], [-10.138, 4.145, 8.389], [-6.083, 1.382, 8.389], [-2.028, 1.382, 8.389], [-14.193, 1.382, 8.389], [-10.138, 1.382, 8.389], [-8.11, 5.526, 7.0], [-4.055, 5.526, 7.0], [0.0, 5.526, 7.0], [-12.166, 5.526, 7.0], [-8.11, 2.763, 7.0], [-4.055, 2.763, 7.0], [0.0, 2.763, 7.0], [-12.166, 2.763, 7.0]]}, "structure_after_dft": {"cell_A": [[0.0, 5.526, 0.0], [-16.221, 0.0, 0.0], [0.0, 0.0, 26.482]], "symbols": ["S", "S", "Pd", "Pd", "S", "S", "S", "S", "Pd", "Pd", "S", "S", "S", "S", "Pd", "Pd", "S", "S", "Ag", "Ag", "Ag", "Ag", "Ag", "Ag", "Ag", "Ag", "Ag", "Ag", "Ag", "Ag", "Ag", "Ag", "Ag", "Ag", "Ag", "Ag", "Ag", "Ag", "Ag", "Ag", "Ag", "Ag", "Ag", "Ag", "Ag", "Ag", "Ag", "Ag", "Ag", "Ag", "Ag", "Ag", "Ag", "Ag", "Ag", "Ag", "Ag", "Ag", "Ag", "Ag", "Ag", "Ag", "Ag", "Ag", "Ag", "Ag", "Ag", "Ag", "Ag", "Ag", "Ag", "Ag", "Ag", "Ag"], "positions_A": [[-11.625, 4.742, 19.469], [-10.04, 7.514, 19.494], [-9.464, 5.378, 18.838], [-6.707, 8.141, 18.838], [-8.873, 8.74, 18.253], [-7.297, 5.977, 18.25], [-6.131, 4.751, 19.492], [-4.546, 7.505, 19.467], [-4.018, 5.377, 18.701], [-1.305, 8.117, 18.65], [-3.48, 8.722, 18.138], [-1.828, 5.938, 18.001], [-0.783, 4.736, 19.381], [0.829, 7.5, 19.382], [1.352, 5.355, 18.653], [4.066, 8.141, 18.705], [1.877, 8.702, 18.003], [3.527, 5.961, 18.144], [-12.136, 2.761, 15.804], [-8.094, 2.747, 15.812], [-4.104, 2.749, 15.753], [-0.009, 2.786, 15.906], [-12.118, -0.015, 15.75], [-8.127, -0.015, 15.815], [-4.084, -0.001, 15.804], [0.014, 0.023, 15.907], [-14.214, 4.153, 14.4], [-10.123, 4.137, 14.374], [-6.102, 4.141, 14.381], [-2.002, 4.15, 14.409], [-14.218, 1.387, 14.408], [-10.118, 1.378, 14.381], [-6.097, 1.374, 14.375], [-2.007, 1.39, 14.4], [0.0, 0.0, 12.915], [-12.166, 0.0, 12.915], [-8.11, 0.0, 12.915], [-4.055, 0.0, 12.915], [0.0, 2.763, 12.915], [-12.166, 2.763, 12.915], [-8.11, 2.763, 12.915], [-4.055, 2.763, 12.915], [-2.028, 1.382, 11.42], [-14.193, 1.382, 11.42], [-10.138, 1.382, 11.42], [-6.083, 1.382, 11.42], [-2.028, 4.145, 11.42], [-14.193, 4.145, 11.42], [-10.138, 4.145, 11.42], [-6.083, 4.145, 11.42], [-4.055, 2.763, 9.966], [0.0, 2.763, 9.966], [-12.166, 2.763, 9.966], [-8.11, 2.763, 9.966], [-4.055, 5.526, 9.966], [0.0, 5.526, 9.966], [-12.166, 5.526, 9.966], [-8.11, 5.526, 9.966], [-6.083, 4.145, 8.438], [-2.028, 4.145, 8.438], [-14.193, 4.145, 8.438], [-10.138, 4.145, 8.438], [-6.083, 1.382, 8.438], [-2.028, 1.382, 8.438], [-14.193, 1.382, 8.438], [-10.138, 1.382, 8.438], [-8.11, 5.526, 7.062], [-4.055, 5.526, 7.062], [0.0, 5.526, 7.062], [-12.166, 5.526, 7.062], [-8.11, 2.763, 7.062], [-4.055, 2.763, 7.062], [0.0, 2.763, 7.062], [-12.166, 2.763, 7.062]]}}], "notes_on_the_results": {"notes": ["some of the sheet's atoms lie about a bond's length from the contact's, so mixed states may lie in its gap"]}, "run_times": ["starting structure from the learned potential PET-MAD, 2 runs (66 to 74 atoms): 41 to 83 s each on 16 vCPUs (AMD EPYC).", "r²SCAN+rVV10 relaxation in our DFT code, 2 runs (66 to 74 atoms): 700 to 735 s each on 16 vCPUs (Intel Xeon).", "r²SCAN+rVV10 single point in our DFT code (66 atoms): 252 s on 16 vCPUs (Intel Xeon).", "r²SCAN+rVV10 single points on the whole and its two parts in our DFT code (66 atoms): 143 s on 16 vCPUs (AMD EPYC).", "r²SCAN+rVV10 single point in our DFT code (74 atoms): 227 s on 60 vCPUs (AMD EPYC).", "r²SCAN+rVV10 single points on the whole and its two parts in our DFT code (74 atoms): 375 s on 16 vCPUs (AMD EPYC)."]}